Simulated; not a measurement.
{"formula": "ZrFe4Ga8", "space_group": "I4/mmm", "property": "band gap", "method": {"name": "HSE06, without phonons or spin–orbit coupling", "program": "dft", "known_error": "In our tests HSE06 closed several narrow gaps, of up to 0.3 eV, and an optical one of 0.75 eV. A zero can also be false where the real crystal has a lower symmetry."}, "notes": ["The remaining notes are on the crystal's structure and ground state.", "r²SCAN puts the magnetic metals Cr, Fe and Co too low in energy beside many of their compounds, so one that has been made can seem unstable, most of all where that element is among its competing phases.", "r²SCAN can give a metal moments that are too large, or that the real one lacks, and can choose the wrong order."], "caution": "The crystal's structure or ground state is in some doubt; see the notes after the results.", "structure": {"cell": {"a": 8.588, "c": 5.048}, "sites": [["Zr", "2a", 0, 0, 0], ["Fe", "8f", 0.25, 0.25, 0.25], ["Ga", "8i", 0.3382, 0, 0], ["Ga", "8j", 0.2827, 0.5, 0]], "relaxed_in": "r²SCAN", "starting_structure": "a guess, made by putting other elements into another crystal's structure, and relaxing or resizing it with learned potentials"}, "values": {"band_gap_eV": 0.0}, "ground_state": {"method": "r²SCAN", "program": "dft", "energy_above_hull_meV_per_atom": 51, "band_gap_eV": 0.0, "magnetic_order": "antiferromagnetic", "kind_of_order_is_decided_in_this_method": false}, "notes_on_the_results": {"notes": ["The remaining notes are on the crystal's structure and ground state.", "The magnetic order is undecided, since the lowest states are too close to rank with confidence.", "In its magnetic order, a distortion strains the crystal by up to 0.7% and shifts atoms by up to 0.04 Å, which is averaged out in the structure that is given."]}, "run_times": {"this_property": ["HSE06 single point with band energies (26 atoms, 54 k-points, bands at 16 k-points, spin-polarised): 2.6 min on 32 vCPUs (AMD EPYC).", "HSE06 single point (26 atoms, 54 k-points, spin-polarised): 3.1 min on 16 vCPUs (Intel Xeon).", "Together these used 2.2 vCPU-hours."]}}